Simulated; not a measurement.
{"formula": "Rh6PdPt2", "space_group": "P4_2/mnm", "property": "relaxed structure and formation energy", "method": {"name": "r²SCAN", "program": "dft", "known_error": "On alloys and other crystals with few anions or none in our tests, it missed measured formation enthalpies by 0.05 eV per atom and volumes by 1.5% on average. Its competing phases and elements may have used any of our builds. Put on one zero, their energies agreed within 0.13 meV per atom in nine of ten, but about one magnetic run in fifty ended in another state."}, "notes": ["A learned potential took the relaxation's first steps, and DFT finished it. No distortion of lower symmetry was looked for, except any that an order of spins or orbitals brings, so the crystal may be unstable against one.", "The values with spin–orbit coupling rest on a further run, with no atom moved and the spins started along c. All the others leave it out.", "The hull is built from a list of measured and predicted phases of these elements, in the same method. Most of those were relaxed by a learned potential and then loosely by DFT, which in a few left the potential's cell as it was.", "In our tests the cohesive energies of 22 transition metals missed by 0.4 eV per atom on average, and a compound carries its elements' errors in proportion.", "The states at the Fermi level are averaged over about 0.1 eV.", "A label such as Rh1 counts that element's sites, in the structure's order.", "The formation energy is relative to fcc Rh, fcc Pd (ferromagnetic in r²SCAN, unlike the real metal; the moments lower that metal by about 10 meV per Pd atom) and fcc Pt.", "Our list of phases has no other structure of this formula, so none was compared."], "caution": "Some of these results are doubtful; see the notes after them.", "values": {"formation_energy_eV_per_atom": 0.007, "energy_above_hull_meV_per_atom": 29, "cohesive_energy_eV_per_atom": 5.34, "band_gap_eV": 0.0, "states_at_fermi_level_per_eV_per_atom": 1.59, "unenhanced_sommerfeld_coefficient_mJ_per_K2_per_mol_of_atoms": 3.76, "density_g_per_cm3": 14.47, "volume_Å3_per_atom": 14.2, "magnetic_order": "ferromagnetic", "kind_of_order_is_decided_in_this_method": false, "net_moment_μB_per_formula_unit": 0.68, "formation_energy_with_spin_orbit_eV_per_atom": 0.002, "band_gap_with_spin_orbit_eV": 0.0, "dimensions_of_bonding": 3, "is_polar": false, "nearest_neighbours_Å": {"Rh–Rh": 2.64, "Rh–Pt": 2.68, "Pd–Pt": 2.73}, "neighbours": {"Rh1": "4 Pt (2 at 2.68 and 2 at 2.76 Å), 6 Rh (2 at 2.68 and 4 at 2.74 Å) and 2 Pd at 2.74 Å [cuboctahedron]", "Rh2": "8 Rh (1 at 2.64, 5 at 2.68 and 2 at 2.74 Å), 3 Pt (1 at 2.72 and 2 at 2.73 Å) and 1 Pd at 2.76 Å [cuboctahedron]", "Pd": "4 Pt at 2.73 Å and 8 Rh (4 at 2.74 and 4 at 2.76 Å) [cuboctahedron]", "Pt": "10 Rh at 2.68 to 2.76 Å and 2 Pd at 2.73 Å [cuboctahedron]"}, "shortest_distances_of_other_pairs_Å": {"Pd–Pd": 3.84, "Pt–Pt": 3.84}, "lowest_mixture_of_other_formulas": [{"formula": "Rh3Pt", "space_group": "I4/mmm", "share_of_atoms": 0.518, "formation_energy_eV_per_atom": -0.023, "structure_is_from": "the Materials Project"}, {"formula": "Rh5Pt", "space_group": "Cmmm", "share_of_atoms": 0.333, "formation_energy_eV_per_atom": -0.017, "structure_is_from": "Alexandria"}, {"formula": "Pd3Pt", "space_group": "Cmmm", "share_of_atoms": 0.148, "formation_energy_eV_per_atom": -0.026, "structure_is_by_analogy": true}], "energy_above_that_mixture_meV_per_atom": 29}, "structure": {"cell": {"a": 8.154, "c": 3.845}, "sites": [["Rh", "4f", 0.3306, 0.3306, 0], ["Rh", "8i", 0.0014, 0.3381, 0], ["Pd", "2a", 0, 0, 0], ["Pt", "4g", 0.3315, 0.6685, 0]], "relaxed_in": "r²SCAN", "before_relaxation": {"source": "a calculated one from the Alexandria database", "space_group": "P4_2/mnm", "cell": {"a": 8.237, "c": 3.876}, "sites": [["Rh", "4f", 0.3309, 0.3309, 0], ["Rh", "8i", 0.0014, 0.3374, 0], ["Pd", "2a", 0, 0, 0], ["Pt", "4g", 0.3313, 0.6687, 0]]}}, "notes_on_the_results": {"notes": ["The magnetic order is undecided, since the lowest states are too close to rank with confidence. DFT often gives a metal weak moments that the real one lacks, so this one's may not be real.", "Its states at the Fermi level have no value with spin–orbit coupling, since the ground state and the further runs with it and without it don't all have the same net moment, which may or may not be the coupling's doing."]}, "run_times": {"relaxation_and_ground_state": ["The learned potential PET-MAD, first guess at the structure, which DFT may not use (18 atoms): 8 s on 4 vCPUs (AMD EPYC).", "r²SCAN single point, 8 runs (18 atoms): from 22 s (126 k-points, light settings) to 62 s (162 k-points, spin-polarised, light settings) on 4 vCPUs (Intel Xeon), summing to 5.6 min.", "r²SCAN single point, 53 runs (spin-polarised): from 13 s (18 atoms, 126 k-points, light settings) to 2.7 min (36 atoms, 72 k-points, light settings) on 16 vCPUs (Intel Xeon), summing to 46 min.", "r²SCAN relaxation (18 atoms, 160 k-points, spin-polarised, 5 steps): 59 s on 16 vCPUs (Intel Xeon).", "r²SCAN single point with band energies (18 atoms, 350 k-points, bands at 109 k-points, spin-polarised): 88 s on 16 vCPUs (Intel Xeon).", "r²SCAN single point with density of states, 2 runs (18 atoms, 108 k-points, 864-point k-mesh for the density of states, spin-polarised): 25 to 46 s each on 16 vCPUs (Intel Xeon).", "r²SCAN+SOC single point with density of states (18 atoms, 108 k-points, 864-point k-mesh for the density of states): 2.8 min on 16 vCPUs (Intel Xeon).", "Together these used 14 vCPU-hours."]}}